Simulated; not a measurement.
{"material": "IrSn₂ on 4H-SiC(000-1)", "family": "contacts to silicon carbide", "design": {"semiconductor": "4H-SiC", "face": "(000-1)", "contact": "IrSn2"}, "name": "IrSn₂ on 4H-SiC(000-1)", "semiconductor": "4H-SiC", "semiconductor_face": "(000-1)", "contact": "IrSn2", "contact_structure": "relaxed from COD 9009019", "contact_space_group": "Fm-3m", "spin": "none, so any magnetic order is left out", "terminating_element": null, "segregated_element": null, "method": "Periodic cells of alternating semiconductor and contact, each with two interfaces and its own orientation of the contact, which takes the strain. The learned potential PET-MAD chose each cell's endings and arrangement. Our DFT code then relaxed all but the semiconductor's middle in r²SCAN (PAW, 480 eV). A barrier joins r²SCAN's Fermi level to the bulk's HSE06 band edges through the electrostatic potential in that middle, with spin–orbit coupling in the valence edge. It is the named face's, and the interface energy is the mean of that face's and the opposite one's. The interface energy is against the bulk semiconductor and the strained contact, whose strain energy is the learned potential's, at the chemical potentials given, which are in the middle of any range that is left free, and against the pure element for any added atoms. That with no reservoir has each cell at the potentials that favour it least, of those that the two crystals allow. A relaxation has settled once its forces are under 0.12 eV/Å and the next step promises under 0.03 eV, or once they are under 0.35 eV/Å and two steps have gained under 0.03 eV.", "check_against_measurements": {"summary": "This method failed its comparison with measurements on such contacts. Against 8 published barriers of cleanly laid or reacted contacts on bare 6H-SiC, it was 0.39 eV off (root mean square), and 0.18 eV too high on average. Seven more, on oxygen-covered 3C-SiC, were 0.71 eV too low. Over all 15, the difference between two contacts was 0.51 eV off, which is worse than the 0.41 eV of predicting none, and had the right sign in only 12 of 23 pairs that differ by 0.2 eV or more. Most compounds, and interface energies, are unchecked. The calculated gaps are 0.11 to 0.14 eV under the measured ones in Hara's thesis (Kyoto University). So these values are this method's, and aren't known to be a real contact's.", "properties": {}}, "notes": ["on this polar face the barrier is rough, as the potential's slope in the semiconductor's middle is followed in a straight line to the face", "every interface is clean and at 0 K; the search lets the outer 3 to 4 Å of each crystal mix, which for a reactive metal can take up most or all of the contact, as that may be only 11 Å thick", "the search is short and can miss the lowest arrangement, and the barriers have no image lowering or band bending", "the k-mesh is shifted to leave out the zone's centre, so states at a band's very edge aren't sampled; a negative barrier means that the Fermi level lies in the band, and its size is rough", "VASP supplied the band edges' small steps from the k-mesh to the true extrema, and the spin–orbit shift", "the search could add or remove outer atoms, so the element that meets the contact needn't be the one that usually ends this face"], "electron_barrier_eV": 1.48, "hole_barrier_eV": 1.66, "hse06_band_gap_eV": 3.14, "interface_energy_J_per_m2": 1.62, "interface_energy_with_no_reservoir_J_per_m2": 2.28, "values_are": "means over the cells", "cells_without_a_result": 0, "barrier_standard_error_eV": 0.19, "barrier_standard_error_is": "from the 0.27 eV by which such a contact's cells usually scatter", "chemical_potentials_against_the_elements_eV": {"Si": -0.36, "C": -0.36, "Ir": -0.57, "Sn": -0.29}, "cells": [{"contact_face": "(111)", "contact_strains_percent": [2.5, 2.5], "area_angstrom2": 73.7, "formula": "C81Ir21Si90Sn32", "electron_barrier_eV": 1.48, "hole_barrier_eV": 1.66, "interface_energy_J_per_m2": 1.64, "rough_electron_barrier_at_the_opposite_face_eV": 1.42, "k_mesh": [4, 4, 1], "largest_force_eV_per_angstrom": 0.098, "relaxation_settled": true, "thickest_mixed_layer_angstrom": 0.0, "contact_atoms": 53, "contact_atoms_over_3.6_angstrom_from_the_semiconductors": 36, "structure_from_the_learned_potential": {"lattice_angstrom": [[9.227, 0.0, 0.0], [4.614, 7.991, 0.0], [2.563, -1.179, 40.556]], "species": ["Sn", "Sn", "Sn", "Sn", "Sn", "Sn", "Sn", "Sn", "Ir", "Ir", "Ir", "Ir", "Si", "Si", "Si", "Si", "Si", "Si", "Si", "Si", "Si", "C", "C", "C", "C", "C", "C", "C", "C", "C", "Si", "Si", "Si", "Si", "Si", "Si", "Si", "Si", "Si", "C", "C", "C", "C", "C", "C", "C", "C", "C", "Si", "Si", "Si", "Si", "Si", "Si", "Si", "Si", "Si", "C", "C", "C", "C", "C", "C", "C", "C", "C", "Si", "Si", "Si", "Si", "Si", "Si", "Si", "Si", "Si", "C", "C", "C", "C", "C", "C", "C", "C", "C", "Si", "Si", "Si", "Si", "Si", "Si", "Si", "Si", "Si", "C", "C", "C", "C", "C", "C", "C", "C", "C", "Si", "Si", "Si", "Si", "Si", "Si", "Si", "Si", "Si", "C", "C", "C", "C", "C", "C", "C", "C", "C", "Si", "Si", "Si", "Si", "Si", "Si", "Si", "Si", "Si", "C", "C", "C", "C", "C", "C", "C", "C", "C", "Si", "Si", "Si", "Si", "Si", "Si", "Si", "Si", "Si", "C", "C", "C", "C", "C", "C", "C", "C", "C", "Si", "Si", "Si", "Si", "Si", "Si", "Si", "Si", "Si", "C", "C", "C", "C", "C", "C", "C", "C", "C", "Si", "Si", "Si", "Si", "Si", "Si", "Si", "Si", "Si", "Ir", "Ir", "Ir", "Ir", "Ir", "Sn", "Sn", "Sn", "Sn", "Sn", "Sn", "Sn", "Sn", "Ir", "Ir", "Ir", "Ir", "Sn", "Sn", "Sn", "Sn", "Sn", "Sn", "Sn", "Sn", "Ir", "Ir", "Ir", "Ir", "Sn", "Sn", "Sn", "Sn", "Sn", "Sn", "Sn", "Sn", "Ir", "Ir", "Ir", "Ir"], "cartesian_positions_angstrom": [[12.308, 7.108, -15.111], [7.69, 6.996, -14.72], [5.485, 3.17, -14.718], [9.902, 3.168, -14.719], [10.152, 5.865, -13.096], [5.228, 5.864, -13.097], [7.693, 1.602, -13.096], [3.077, 1.778, -12.901], [12.304, 7.109, -12.297], [6.101, 3.527, -12.056], [7.689, 6.278, -12.054], [9.283, 3.524, -12.055], [4.621, 2.672, -10.463], [7.689, 7.988, -10.463], [1.529, 2.672, -10.46], [13.733, 7.934, -10.436], [10.874, 7.933, -10.435], [12.303, 5.456, -10.435], [6.136, 5.34, -10.305], [9.241, 5.338, -10.307], [7.688, 2.652, -10.307], [3.074, 3.594, -9.891], [4.646, 0.872, -9.889], [1.503, 0.872, -9.888], [6.154, 3.559, -9.713], [7.688, 6.214, -9.714], [9.219, 3.558, -9.711], [4.627, 6.211, -9.684], [7.689, 0.909, -9.684], [10.75, 6.21, -9.685], [3.076, 3.568, -7.939], [1.526, 0.884, -7.939], [4.625, 0.884, -7.939], [7.69, 6.225, -7.842], [9.234, 3.551, -7.841], [6.146, 3.551, -7.842], [7.689, 0.891, -7.828], [4.614, 6.218, -7.828], [10.765, 6.218, -7.829], [3.076, 1.778, -7.332], [6.139, 1.776, -7.25], [6.155, 7.118, -7.25], [9.224, 7.118, -7.25], [4.605, 4.433, -7.251], [10.774, 4.434, -7.25], [9.239, 1.775, -7.25], [7.69, 4.442, -7.242], [12.302, 7.106, -7.221], [6.145, 1.775, -5.351], [7.69, 4.442, -5.343], [9.226, 7.113, -5.351], [9.235, 1.775, -5.351], [10.771, 4.436, -5.351], [12.304, 7.105, -5.335], [3.076, 1.779, -5.392], [4.609, 4.436, -5.351], [6.154, 7.113, -5.351], [7.69, 0.894, -4.722], [9.229, 3.552, -4.723], [10.762, 6.215, -4.722], [1.545, 0.894, -4.728], [3.076, 3.546, -4.728], [4.618, 6.215, -4.722], [4.607, 0.894, -4.728], [6.151, 3.552, -4.723], [7.69, 6.219, -4.723], [7.69, 0.888, -2.832], [9.227, 3.552, -2.832], [10.765, 6.215, -2.832], [1.538, 0.888, -2.832], [3.076, 3.552, -2.832], [4.614, 6.215, -2.832], [4.614, 0.888, -2.832], [6.152, 3.552, -2.832], [7.69, 6.215, -2.832], [0.0, 0.0, -2.209], [1.538, 2.664, -2.209], [3.076, 5.327, -2.209], [3.076, 0.0, -2.209], [4.614, 2.664, -2.209], [6.152, 5.327, -2.209], [6.152, 0.0, -2.209], [7.69, 2.664, -2.209], [9.227, 5.327, -2.209], [0.0, 0.0, -0.315], [1.538, 2.664, -0.315], [3.076, 5.327, -0.315], [3.076, 0.0, -0.315], [4.614, 2.664, -0.315], [6.152, 5.327, -0.315], [6.152, 0.0, -0.315], [7.69, 2.664, -0.315], [9.227, 5.327, -0.315], [7.69, 0.888, 0.315], [9.227, 3.552, 0.315], [10.765, 6.215, 0.315], [1.538, 0.888, 0.315], [3.076, 3.552, 0.315], [4.614, 6.215, 0.315], [4.614, 0.888, 0.315], [6.152, 3.552, 0.315], [7.69, 6.215, 0.315], [7.69, 0.888, 2.203], [9.227, 3.552, 2.203], [10.765, 6.215, 2.203], [1.538, 0.888, 2.203], [3.076, 3.552, 2.203], [4.614, 6.215, 2.203], [4.614, 0.888, 2.203], [6.152, 3.552, 2.203], [7.69, 6.215, 2.203], [6.152, 1.776, 2.826], [7.69, 4.44, 2.826], [9.227, 7.103, 2.826], [9.227, 1.776, 2.826], [10.765, 4.44, 2.826], [12.303, 7.103, 2.826], [3.076, 1.776, 2.826], [4.614, 4.44, 2.826], [6.152, 7.103, 2.826], [6.154, 1.777, 4.726], [7.684, 4.436, 4.72], [9.226, 7.103, 4.721], [9.227, 1.774, 4.716], [10.765, 4.438, 4.721], [12.307, 7.105, 4.724], [3.075, 1.775, 4.719], [4.616, 4.44, 4.726], [6.15, 7.102, 4.716], [7.694, 0.891, 5.362], [9.219, 3.547, 5.346], [10.768, 6.216, 5.349], [1.534, 0.884, 5.346], [3.079, 3.55, 5.352], [4.619, 6.217, 5.362], [4.615, 0.89, 5.353], [6.15, 3.55, 5.374], [7.683, 6.21, 5.346], [7.678, 6.203, 7.228], [9.213, 3.544, 7.228], [1.531, 0.881, 7.229], [10.775, 6.218, 7.233], [3.081, 3.549, 7.238], [4.617, 0.891, 7.238], [4.622, 6.214, 7.253], [7.694, 0.892, 7.253], [6.147, 3.546, 7.273], [9.225, 5.324, 7.82], [7.688, 7.979, 7.826], [10.756, 2.663, 7.827], [6.16, 0.009, 7.857], [3.092, 5.325, 7.858], [9.224, -0.004, 7.897], [4.61, 2.659, 7.9], [7.682, 2.66, 7.919], [6.146, 5.319, 7.919], [9.226, 5.322, 9.691], [7.686, 7.971, 9.699], [10.749, 2.664, 9.698], [6.164, 0.014, 9.747], [3.096, 5.324, 9.748], [0.013, 0.003, 9.809], [4.598, 2.651, 9.814], [7.676, 2.664, 9.844], [6.148, 5.311, 9.844], [10.782, 6.221, 10.26], [1.565, 0.898, 10.328], [3.037, 3.553, 10.352], [4.6, 0.848, 10.353], [9.226, 3.56, 10.37], [7.7, 6.204, 10.371], [7.698, 0.878, 10.48], [4.613, 6.221, 10.481], [6.126, 3.534, 10.518], [10.541, 6.086, 12.076], [1.933, 1.107, 12.166], [2.672, 3.471, 12.204], [4.352, 0.572, 12.206], [9.502, 3.881, 12.214], [8.114, 6.285, 12.217], [7.705, 0.777, 12.399], [4.526, 6.279, 12.401], [6.06, 3.5, 12.461], [11.888, 6.864, 13.696], [0.517, 0.294, 13.742], [5.823, 1.491, 13.726], [4.195, 4.294, 13.728], [7.854, 4.532, 13.776], [3.232, 1.866, 14.816], [5.972, 6.049, 14.968], [8.234, 2.144, 14.964], [9.936, 5.716, 14.994], [3.469, 4.61, 16.517], [5.729, 0.69, 16.514], [0.978, 0.558, 16.755], [7.901, 4.565, 16.97], [10.286, 5.941, 17.575], [7.971, 1.94, 17.688], [5.663, 5.929, 17.699], [3.291, 1.895, 17.551], [5.557, 3.203, 18.521], [8.017, 7.313, 18.493], [10.344, 3.287, 18.464], [12.546, 7.247, 18.507], [10.265, 5.934, 20.34], [7.957, 1.939, 20.38], [5.656, 5.93, 20.385], [3.329, 1.922, 20.345], [7.987, 7.273, 21.235], [5.635, 3.233, 21.247], [12.547, 7.272, 21.254], [10.271, 3.276, 21.18], [3.348, 4.604, 22.053], [1.034, 0.594, 22.056], [7.947, 4.6, 22.055], [5.65, 0.599, 22.159], [8.015, 7.3, 23.986], [5.641, 3.19, 23.991], [12.498, 7.3, 23.997], [10.258, 3.267, 23.909], [1.03, 0.619, 24.752], [3.321, 4.593, 24.752], [5.643, 0.602, 25.066], [7.964, 4.589, 24.752]]}, "structure_relaxed_in_r2scan": {"lattice_angstrom": [[9.227, 0.0, 0.0], [4.614, 7.991, 0.0], [2.596, -1.144, 40.517]], "species": ["Sn", "Sn", "Sn", "Sn", "Sn", "Sn", "Sn", "Sn", "Ir", "Ir", "Ir", "Ir", "Si", "Si", "Si", "Si", "Si", "Si", "Si", "Si", "Si", "C", "C", "C", "C", "C", "C", "C", "C", "C", "Si", "Si", "Si", "Si", "Si", "Si", "Si", "Si", "Si", "C", "C", "C", "C", "C", "C", "C", "C", "C", "Si", "Si", "Si", "Si", "Si", "Si", "Si", "Si", "Si", "C", "C", "C", "C", "C", "C", "C", "C", "C", "Si", "Si", "Si", "Si", "Si", "Si", "Si", "Si", "Si", "C", "C", "C", "C", "C", "C", "C", "C", "C", "Si", "Si", "Si", "Si", "Si", "Si", "Si", "Si", "Si", "C", "C", "C", "C", "C", "C", "C", "C", "C", "Si", "Si", "Si", "Si", "Si", "Si", "Si", "Si", "Si", "C", "C", "C", "C", "C", "C", "C", "C", "C", "Si", "Si", "Si", "Si", "Si", "Si", "Si", "Si", "Si", "C", "C", "C", "C", "C", "C", "C", "C", "C", "Si", "Si", "Si", "Si", "Si", "Si", "Si", "Si", "Si", "C", "C", "C", "C", "C", "C", "C", "C", "C", "Si", "Si", "Si", "Si", "Si", "Si", "Si", "Si", "Si", "C", "C", "C", "C", "C", "C", "C", "C", "C", "Si", "Si", "Si", "Si", "Si", "Si", "Si", "Si", "Si", "Ir", "Ir", "Ir", "Ir", "Ir", "Sn", "Sn", "Sn", "Sn", "Sn", "Sn", "Sn", "Sn", "Ir", "Ir", "Ir", "Ir", "Sn", "Sn", "Sn", "Sn", "Sn", "Sn", "Sn", "Sn", "Ir", "Ir", "Ir", "Ir", "Sn", "Sn", "Sn", "Sn", "Sn", "Sn", "Sn", "Sn", "Ir", "Ir", "Ir", "Ir"], "cartesian_positions_angstrom": [[12.329, 7.105, -15.112], [7.701, 7.003, -14.712], [5.51, 3.177, -14.729], [9.919, 3.161, -14.704], [10.143, 5.859, -13.07], [5.247, 5.874, -13.076], [7.714, 1.612, -13.072], [3.143, 1.808, -12.917], [12.302, 7.106, -12.317], [6.104, 3.526, -12.055], [7.694, 6.244, -12.031], [9.253, 3.549, -12.031], [4.613, 2.666, -10.472], [7.688, 7.992, -10.483], [1.535, 2.667, -10.486], [13.737, 7.935, -10.452], [10.867, 7.933, -10.457], [12.301, 5.448, -10.456], [6.134, 5.335, -10.286], [9.242, 5.338, -10.275], [7.685, 2.648, -10.285], [3.073, 3.592, -9.881], [4.646, 0.87, -9.881], [1.504, 0.872, -9.886], [6.148, 3.552, -9.708], [7.686, 6.22, -9.708], [9.227, 3.55, -9.706], [4.623, 6.21, -9.69], [7.688, 0.903, -9.688], [10.754, 6.211, -9.685], [3.074, 3.569, -7.945], [1.524, 0.882, -7.947], [4.626, 0.88, -7.945], [7.687, 6.225, -7.84], [9.233, 3.547, -7.839], [6.143, 3.549, -7.838], [7.689, 0.893, -7.836], [4.616, 6.215, -7.837], [10.761, 6.214, -7.835], [3.075, 1.777, -7.326], [6.14, 1.774, -7.242], [6.153, 7.117, -7.242], [9.223, 7.116, -7.241], [4.604, 4.433, -7.241], [10.772, 4.432, -7.241], [9.239, 1.773, -7.241], [7.689, 4.441, -7.238], [12.303, 7.105, -7.22], [6.144, 1.774, -5.351], [7.689, 4.44, -5.346], [9.226, 7.112, -5.351], [9.235, 1.773, -5.351], [10.771, 4.435, -5.351], [12.303, 7.104, -5.341], [3.076, 1.777, -5.391], [4.607, 4.436, -5.351], [6.152, 7.112, -5.351], [7.689, 0.891, -4.717], [9.228, 3.552, -4.719], [10.763, 6.215, -4.717], [1.544, 0.893, -4.723], [3.075, 3.544, -4.723], [4.615, 6.215, -4.718], [4.607, 0.892, -4.723], [6.15, 3.552, -4.72], [7.689, 6.217, -4.72], [7.69, 0.888, -2.832], [9.227, 3.552, -2.832], [10.765, 6.215, -2.832], [1.538, 0.888, -2.832], [3.076, 3.552, -2.832], [4.614, 6.215, -2.832], [4.614, 0.888, -2.832], [6.152, 3.552, -2.832], [7.69, 6.215, -2.832], [0.0, 0.0, -2.209], [1.538, 2.664, -2.209], [3.076, 5.327, -2.209], [3.076, 0.0, -2.209], [4.614, 2.664, -2.209], [6.152, 5.327, -2.209], [6.152, 0.0, -2.209], [7.69, 2.664, -2.209], [9.227, 5.327, -2.209], [0.0, 0.0, -0.315], [1.538, 2.664, -0.315], [3.076, 5.327, -0.315], [3.076, 0.0, -0.315], [4.614, 2.664, -0.315], [6.152, 5.327, -0.315], [6.152, 0.0, -0.315], [7.69, 2.664, -0.315], [9.227, 5.327, -0.315], [7.69, 0.888, 0.315], [9.227, 3.552, 0.315], [10.765, 6.215, 0.315], [1.538, 0.888, 0.315], [3.076, 3.552, 0.315], [4.614, 6.215, 0.315], [4.614, 0.888, 0.315], [6.152, 3.552, 0.315], [7.69, 6.215, 0.315], [7.69, 0.888, 2.203], [9.227, 3.552, 2.203], [10.765, 6.215, 2.203], [1.538, 0.888, 2.203], [3.076, 3.552, 2.203], [4.614, 6.215, 2.203], [4.614, 0.888, 2.203], [6.152, 3.552, 2.203], [7.69, 6.215, 2.203], [6.152, 1.776, 2.826], [7.69, 4.44, 2.826], [9.227, 7.103, 2.826], [9.227, 1.776, 2.826], [10.765, 4.44, 2.826], [12.303, 7.103, 2.826], [3.076, 1.776, 2.826], [4.614, 4.44, 2.826], [6.152, 7.103, 2.826], [6.152, 1.776, 4.726], [7.683, 4.435, 4.72], [9.224, 7.102, 4.723], [9.225, 1.772, 4.716], [10.764, 4.436, 4.723], [12.306, 7.104, 4.724], [3.074, 1.773, 4.721], [4.614, 4.438, 4.726], [6.148, 7.102, 4.716], [7.692, 0.889, 5.359], [9.219, 3.545, 5.344], [10.767, 6.216, 5.348], [1.532, 0.884, 5.347], [3.077, 3.548, 5.352], [4.617, 6.215, 5.358], [4.613, 0.889, 5.353], [6.149, 3.55, 5.369], [7.68, 6.209, 5.344], [7.675, 6.204, 7.229], [9.211, 3.541, 7.229], [1.526, 0.879, 7.232], [10.774, 6.219, 7.233], [3.082, 3.551, 7.241], [4.617, 0.89, 7.241], [4.62, 6.215, 7.254], [7.693, 0.89, 7.254], [6.145, 3.546, 7.271], [9.225, 5.324, 7.811], [7.685, 7.981, 7.825], [10.757, 2.662, 7.824], [6.159, 0.008, 7.86], [3.088, 5.327, 7.858], [9.222, -0.005, 7.902], [4.608, 2.658, 7.896], [7.68, 2.658, 7.91], [6.143, 5.319, 7.91], [9.22, 5.321, 9.675], [7.68, 7.974, 9.696], [10.749, 2.662, 9.695], [6.162, 0.014, 9.753], [3.096, 5.327, 9.75], [0.008, 0.002, 9.826], [4.598, 2.652, 9.813], [7.67, 2.661, 9.839], [6.143, 5.308, 9.84], [10.774, 6.217, 10.262], [1.563, 0.902, 10.348], [3.034, 3.554, 10.353], [4.593, 0.846, 10.353], [9.224, 3.561, 10.358], [7.699, 6.203, 10.359], [7.693, 0.88, 10.486], [4.611, 6.218, 10.488], [6.128, 3.535, 10.507], [10.525, 6.053, 12.074], [1.875, 1.096, 12.21], [2.683, 3.457, 12.205], [4.315, 0.605, 12.205], [9.464, 3.865, 12.214], [8.102, 6.254, 12.214], [7.682, 0.792, 12.408], [4.53, 6.254, 12.412], [6.074, 3.496, 12.446], [11.865, 6.848, 13.672], [0.439, 0.253, 13.721], [5.798, 1.49, 13.692], [4.204, 4.264, 13.697], [7.841, 4.517, 13.786], [3.286, 1.892, 14.917], [5.935, 6.034, 14.953], [8.177, 2.104, 14.974], [9.928, 5.72, 15.01], [3.428, 4.629, 16.552], [5.721, 0.648, 16.537], [0.988, 0.574, 16.739], [7.904, 4.556, 16.948], [10.307, 5.956, 17.586], [7.956, 1.939, 17.661], [5.668, 5.924, 17.644], [3.311, 1.9, 17.606], [5.55, 3.201, 18.497], [8.034, 7.31, 18.475], [10.348, 3.296, 18.47], [12.564, 7.251, 18.492], [10.279, 5.934, 20.348], [7.961, 1.95, 20.372], [5.67, 5.936, 20.366], [3.344, 1.938, 20.381], [7.992, 7.279, 21.212], [5.64, 3.263, 21.22], [12.56, 7.271, 21.231], [10.271, 3.271, 21.18], [3.355, 4.609, 22.04], [1.021, 0.601, 22.056], [7.954, 4.597, 22.052], [5.67, 0.618, 22.132], [8.067, 7.331, 23.967], [5.674, 3.207, 23.963], [12.532, 7.33, 23.965], [10.297, 3.295, 23.905], [1.086, 0.622, 24.769], [3.391, 4.634, 24.764], [5.699, 0.636, 24.992], [7.989, 4.638, 24.766]]}}, {"contact_face": "(111)", "contact_strains_percent": [4.4, 4.4], "area_angstrom2": 57.4, "formula": "C63Ir14Si70Sn20", "electron_barrier_eV": 1.48, "hole_barrier_eV": 1.66, "interface_energy_J_per_m2": 1.6, "rough_electron_barrier_at_the_opposite_face_eV": 1.42, "k_mesh": [4, 4, 1], "largest_force_eV_per_angstrom": 0.109, "relaxation_settled": true, "thickest_mixed_layer_angstrom": 0.0, "contact_atoms": 34, "contact_atoms_over_3.6_angstrom_from_the_semiconductors": 18, "structure_from_the_learned_potential": {"lattice_angstrom": [[6.152, 5.327, 0.0], [-7.689, 2.664, 0.0], [2.362, -0.818, 37.519]], "species": ["Sn", "Sn", "Sn", "Ir", "Ir", "Ir", "Sn", "Sn", "Ir", "Si", "Si", "Si", "Si", "Si", "Si", "Si", "C", "C", "C", "C", "C", "C", "C", "Si", "Si", "Si", "Si", "Si", "Si", "Si", "C", "C", "C", "C", "C", "C", "C", "Si", "Si", "Si", "Si", "Si", "Si", "Si", "C", "C", "C", "C", "C", "C", "C", "Si", "Si", "Si", "Si", "Si", "Si", "Si", "C", "C", "C", "C", "C", "C", "C", "Si", "Si", "Si", "Si", "Si", "Si", "Si", "C", "C", "C", "C", "C", "C", "C", "Si", "Si", "Si", "Si", "Si", "Si", "Si", "C", "C", "C", "C", "C", "C", "C", "Si", "Si", "Si", "Si", "Si", "Si", "Si", "C", "C", "C", "C", "C", "C", "C", "Si", "Si", "Si", "Si", "Si", "Si", "Si", "C", "C", "C", "C", "C", "C", "C", "Si", "Si", "Si", "Si", "Si", "Si", "Si", "C", "C", "C", "C", "C", "C", "C", "Si", "Si", "Si", "Si", "Si", "Si", "Si", "Ir", "Ir", "Ir", "Ir", "Sn", "Sn", "Sn", "Sn", "Sn", "Sn", "Ir", "Ir", "Ir", "Sn", "Sn", "Sn", "Sn", "Sn", "Sn", "Ir", "Ir", "Ir", "Sn", "Sn", "Sn"], "cartesian_positions_angstrom": [[-2.468, 5.41, -13.725], [2.691, 5.821, -13.718], [1.304, 2.107, -13.717], [5.366, 5.449, -12.943], [-4.13, 3.27, -12.945], [0.282, 4.606, -12.945], [-0.013, 7.111, -12.945], [-1.539, 2.672, -12.674], [3.071, 3.552, -12.001], [6.075, 5.347, -10.54], [-4.562, 2.726, -10.542], [0.025, 5.259, -10.54], [-3.099, 5.338, -10.338], [3.081, 5.308, -10.34], [1.557, 2.683, -10.335], [-1.537, 2.668, -10.183], [-1.52, 6.207, -9.867], [-6.171, 3.545, -9.867], [1.539, 6.24, -9.867], [-1.555, 0.873, -9.708], [-3.083, 3.578, -9.709], [0.025, 3.55, -9.709], [3.076, 3.557, -9.646], [-1.527, 6.212, -7.932], [-6.161, 3.548, -7.933], [1.538, 6.23, -7.933], [-3.089, 3.56, -7.836], [-1.536, 0.877, -7.835], [0.013, 3.563, -7.836], [3.077, 3.554, -7.797], [0.0, 7.106, -7.297], [0.008, 1.774, -7.25], [-1.537, 4.451, -7.25], [-3.084, 1.774, -7.251], [4.634, 4.427, -7.239], [-4.637, 4.433, -7.24], [1.542, 4.467, -7.24], [0.006, 1.775, -5.353], [1.538, 4.455, -5.345], [-4.624, 4.435, -5.346], [4.626, 4.436, -5.345], [-3.081, 1.775, -5.354], [-1.537, 4.448, -5.353], [0.0, 7.106, -5.376], [-6.154, 3.547, -4.72], [3.076, 3.554, -4.722], [-3.076, 3.553, -4.724], [-1.53, 6.217, -4.721], [-1.538, 0.889, -4.724], [0.001, 3.554, -4.724], [1.534, 6.224, -4.72], [-6.152, 3.552, -2.832], [3.076, 3.552, -2.832], [-3.076, 3.552, -2.832], [-1.538, 6.215, -2.832], [-1.538, 0.888, -2.832], [0.0, 3.552, -2.832], [1.538, 6.215, -2.832], [-4.614, 2.664, -2.209], [-3.076, 5.327, -2.209], [-1.538, 2.664, -2.209], [0.0, 5.327, -2.209], [0.0, 0.0, -2.209], [1.538, 2.664, -2.209], [3.076, 5.327, -2.209], [-4.614, 2.664, -0.315], [-3.076, 5.327, -0.315], [-1.538, 2.664, -0.315], [0.0, 5.327, -0.315], [0.0, 0.0, -0.315], [1.538, 2.664, -0.315], [3.076, 5.327, -0.315], [-6.152, 3.552, 0.315], [3.076, 3.552, 0.315], [-3.076, 3.552, 0.315], [-1.538, 6.215, 0.315], [-1.538, 0.888, 0.315], [0.0, 3.552, 0.315], [1.538, 6.215, 0.315], [-6.152, 3.552, 2.203], [3.076, 3.552, 2.203], [-3.076, 3.552, 2.203], [-1.538, 6.215, 2.203], [-1.538, 0.888, 2.203], [0.0, 3.552, 2.203], [1.538, 6.215, 2.203], [0.0, 1.776, 2.826], [1.538, 4.44, 2.826], [-4.614, 4.44, 2.826], [4.614, 4.44, 2.826], [-3.076, 1.776, 2.826], [-1.538, 4.44, 2.826], [0.0, 7.103, 2.826], [-0.001, 1.777, 4.72], [1.539, 4.438, 4.722], [-4.613, 4.442, 4.719], [4.613, 4.439, 4.722], [-3.079, 1.775, 4.72], [-1.536, 4.439, 4.719], [0.0, 7.102, 4.723], [-6.151, 3.555, 5.35], [3.077, 3.551, 5.363], [-3.075, 3.553, 5.348], [-1.539, 6.212, 5.354], [-1.542, 0.888, 5.351], [0.002, 3.552, 5.356], [1.536, 6.21, 5.359], [-3.074, 3.551, 7.231], [-1.542, 0.889, 7.235], [-6.15, 3.555, 7.234], [-1.544, 6.206, 7.241], [0.002, 3.553, 7.245], [1.532, 6.202, 7.249], [3.081, 3.547, 7.255], [-4.61, 2.658, 7.838], [-0.003, -0.002, 7.84], [-1.536, 2.669, 7.858], [3.08, 5.323, 7.881], [1.54, 2.668, 7.886], [-3.074, 5.315, 7.89], [-0.017, 5.321, 7.892], [-4.608, 2.637, 9.713], [-0.003, 0.01, 9.715], [-1.538, 2.679, 9.747], [3.086, 5.323, 9.782], [1.555, 2.668, 9.791], [-3.072, 5.304, 9.798], [-0.029, 5.323, 9.806], [-6.127, 3.521, 10.332], [1.51, 6.188, 10.34], [-1.53, 0.932, 10.364], [-3.084, 3.511, 10.404], [-1.564, 6.248, 10.424], [-0.008, 3.543, 10.436], [3.108, 3.548, 10.432], [-6.308, 3.577, 12.19], [-1.134, 1.011, 12.214], [1.562, 6.312, 12.215], [-3.311, 3.027, 12.247], [-1.865, 6.748, 12.262], [3.41, 3.574, 12.321], [0.129, 3.334, 12.33], [1.723, 4.443, 13.617], [-4.631, 4.356, 13.672], [-0.118, 7.067, 13.82], [-1.592, 2.673, 13.866], [-1.958, 5.192, 14.692], [0.602, 1.483, 14.954], [-3.732, 1.375, 14.981], [2.814, 3.496, 16.154], [-0.241, 7.111, 16.759], [-1.705, 2.848, 16.799], [2.334, 6.496, 17.637], [-2.405, 5.49, 17.373], [0.762, 1.828, 17.596], [-4.373, 3.776, 18.342], [4.781, 5.377, 18.312], [0.509, 4.5, 18.358], [2.364, 6.349, 20.292], [-2.223, 5.411, 20.152], [0.776, 1.823, 20.261], [-4.238, 3.694, 21.049], [4.918, 5.321, 21.045], [0.249, 4.554, 21.043], [2.778, 3.651, 21.819], [-1.715, 2.667, 21.839], [-0.145, 7.252, 21.841]]}, "structure_relaxed_in_r2scan": {"lattice_angstrom": [[6.152, 5.327, 0.0], [-7.689, 2.664, 0.0], [2.314, -0.823, 37.485]], "species": ["Sn", "Sn", "Sn", "Ir", "Ir", "Ir", "Sn", "Sn", "Ir", "Si", "Si", "Si", "Si", "Si", "Si", "Si", "C", "C", "C", "C", "C", "C", "C", "Si", "Si", "Si", "Si", "Si", "Si", "Si", "C", "C", "C", "C", "C", "C", "C", "Si", "Si", "Si", "Si", "Si", "Si", "Si", "C", "C", "C", "C", "C", "C", "C", "Si", "Si", "Si", "Si", "Si", "Si", "Si", "C", "C", "C", "C", "C", "C", "C", "Si", "Si", "Si", "Si", "Si", "Si", "Si", "C", "C", "C", "C", "C", "C", "C", "Si", "Si", "Si", "Si", "Si", "Si", "Si", "C", "C", "C", "C", "C", "C", "C", "Si", "Si", "Si", "Si", "Si", "Si", "Si", "C", "C", "C", "C", "C", "C", "C", "Si", "Si", "Si", "Si", "Si", "Si", "Si", "C", "C", "C", "C", "C", "C", "C", "Si", "Si", "Si", "Si", "Si", "Si", "Si", "C", "C", "C", "C", "C", "C", "C", "Si", "Si", "Si", "Si", "Si", "Si", "Si", "Ir", "Ir", "Ir", "Ir", "Sn", "Sn", "Sn", "Sn", "Sn", "Sn", "Ir", "Ir", "Ir", "Sn", "Sn", "Sn", "Sn", "Sn", "Sn", "Ir", "Ir", "Ir", "Sn", "Sn", "Sn"], "cartesian_positions_angstrom": [[-2.466, 5.386, -13.68], [2.742, 5.77, -13.709], [1.304, 2.113, -13.676], [5.393, 5.41, -12.904], [-4.138, 3.295, -12.927], [0.307, 4.581, -12.91], [0.022, 7.088, -12.935], [-1.55, 2.639, -12.687], [3.093, 3.555, -11.93], [6.068, 5.326, -10.523], [-4.571, 2.733, -10.529], [0.044, 5.248, -10.523], [-3.068, 5.318, -10.324], [3.085, 5.331, -10.323], [1.533, 2.661, -10.329], [-1.542, 2.656, -10.213], [-1.504, 6.197, -9.845], [-6.176, 3.532, -9.847], [1.54, 6.242, -9.846], [-1.549, 0.869, -9.69], [-3.081, 3.568, -9.698], [0.018, 3.539, -9.704], [3.076, 3.548, -9.702], [-1.522, 6.205, -7.92], [-6.165, 3.542, -7.923], [1.54, 6.229, -7.921], [-3.085, 3.555, -7.833], [-1.537, 0.874, -7.829], [0.008, 3.554, -7.836], [3.076, 3.55, -7.823], [0.002, 7.101, -7.281], [0.007, 1.769, -7.241], [-1.535, 4.446, -7.239], [-3.083, 1.772, -7.239], [4.629, 4.419, -7.242], [-4.635, 4.435, -7.244], [1.545, 4.457, -7.244], [0.004, 1.772, -5.351], [1.54, 4.45, -5.348], [-4.624, 4.436, -5.349], [4.623, 4.432, -5.347], [-3.081, 1.773, -5.349], [-1.536, 4.443, -5.348], [-0.0, 7.103, -5.369], [-6.154, 3.546, -4.72], [3.076, 3.551, -4.722], [-3.078, 3.552, -4.722], [-1.532, 6.215, -4.72], [-1.538, 0.886, -4.722], [0.003, 3.551, -4.722], [1.534, 6.22, -4.719], [-6.152, 3.552, -2.832], [3.076, 3.552, -2.832], [-3.076, 3.552, -2.832], [-1.538, 6.215, -2.832], [-1.538, 0.888, -2.832], [0.0, 3.552, -2.832], [1.538, 6.215, -2.832], [-4.614, 2.664, -2.209], [-3.076, 5.327, -2.209], [-1.538, 2.664, -2.209], [0.0, 5.327, -2.209], [0.0, 0.0, -2.209], [1.538, 2.664, -2.209], [3.076, 5.327, -2.209], [-4.614, 2.664, -0.315], [-3.076, 5.327, -0.315], [-1.538, 2.664, -0.315], [0.0, 5.327, -0.315], [0.0, 0.0, -0.315], [1.538, 2.664, -0.315], [3.076, 5.327, -0.315], [-6.152, 3.552, 0.315], [3.076, 3.552, 0.315], [-3.076, 3.552, 0.315], [-1.538, 6.215, 0.315], [-1.538, 0.888, 0.315], [0.0, 3.552, 0.315], [1.538, 6.215, 0.315], [-6.152, 3.552, 2.203], [3.076, 3.552, 2.203], [-3.076, 3.552, 2.203], [-1.538, 6.215, 2.203], [-1.538, 0.888, 2.203], [0.0, 3.552, 2.203], [1.538, 6.215, 2.203], [0.0, 1.776, 2.826], [1.538, 4.44, 2.826], [-4.614, 4.44, 2.826], [4.614, 4.44, 2.826], [-3.076, 1.776, 2.826], [-1.538, 4.44, 2.826], [0.0, 7.103, 2.826], [-0.001, 1.782, 4.72], [1.541, 4.442, 4.722], [-4.612, 4.444, 4.72], [4.614, 4.444, 4.722], [-3.079, 1.78, 4.721], [-1.534, 4.444, 4.719], [0.0, 7.105, 4.723], [-6.152, 3.559, 5.348], [3.08, 3.555, 5.359], [-3.073, 3.558, 5.347], [-1.539, 6.218, 5.354], [-1.541, 0.894, 5.35], [0.004, 3.557, 5.356], [1.536, 6.214, 5.357], [-3.072, 3.56, 7.232], [-1.54, 0.899, 7.236], [-6.146, 3.564, 7.233], [-1.539, 6.215, 7.243], [0.003, 3.564, 7.247], [1.534, 6.212, 7.25], [3.084, 3.558, 7.253], [-4.61, 2.666, 7.839], [0.0, 0.01, 7.84], [-1.535, 2.678, 7.854], [3.082, 5.334, 7.881], [1.545, 2.677, 7.88], [-3.072, 5.326, 7.883], [-0.015, 5.332, 7.891], [-4.605, 2.647, 9.718], [0.006, 0.024, 9.715], [-1.539, 2.688, 9.744], [3.089, 5.335, 9.786], [1.559, 2.681, 9.782], [-3.064, 5.319, 9.793], [-0.025, 5.332, 9.809], [-6.121, 3.541, 10.342], [1.514, 6.195, 10.351], [-1.522, 0.943, 10.368], [-3.08, 3.525, 10.403], [-1.556, 6.266, 10.426], [-0.005, 3.55, 10.426], [3.114, 3.559, 10.424], [-6.281, 3.605, 12.211], [-1.123, 1.03, 12.229], [1.552, 6.324, 12.227], [-3.311, 3.032, 12.24], [-1.862, 6.754, 12.271], [3.44, 3.573, 12.307], [0.118, 3.308, 12.307], [1.739, 4.38, 13.597], [-4.587, 4.397, 13.684], [-0.12, 7.102, 13.824], [-1.606, 2.727, 13.849], [-1.966, 5.243, 14.748], [0.657, 1.602, 14.968], [-3.714, 1.335, 14.944], [2.836, 3.481, 16.323], [-0.222, 7.119, 16.73], [-1.706, 2.757, 16.776], [2.329, 6.357, 17.569], [-2.274, 5.391, 17.46], [0.782, 1.77, 17.6], [-4.336, 3.661, 18.352], [4.855, 5.314, 18.306], [0.396, 4.456, 18.346], [2.364, 6.282, 20.226], [-2.221, 5.355, 20.199], [0.769, 1.781, 20.253], [-4.24, 3.639, 21.078], [4.885, 5.241, 21.05], [0.272, 4.506, 21.08], [2.779, 3.59, 21.807], [-1.723, 2.598, 21.837], [-0.138, 7.18, 21.832]]}}], "notes_on_the_results": {"notes": ["the search could add or remove atoms at the chemical potentials given, as if from a reservoir, and the interface energy includes what that gained; had the two crystals been their only source, with pure elements left over, the same cells would give 2.28 J/m², or less if those elements reacted in turn"]}, "run_times": ["structure search with the learned potential PET-MAD, 2 runs (167 to 224 atoms): 699 to 857 s each on 16 vCPUs (AMD EPYC).", "r²SCAN relaxation in our DFT code, 2 runs (167 to 224 atoms): 146 to 153 s each on 16 vCPUs (Intel Xeon).", "r²SCAN single point in our DFT code (224 atoms): 1,937 s on 16 vCPUs (Intel Xeon).", "r²SCAN single point in our DFT code (167 atoms): 150 s on 16 vCPUs (Intel Xeon)."]}